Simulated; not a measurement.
{"formula": "Y3CuSiSe7", "space_group": "P6_3", "property": "relaxed structure and formation energy", "method": {"name": "r²SCAN", "program": "dft", "known_error": "On compounds other than oxides and halides in our tests, it missed measured formation enthalpies by 0.06 eV per atom and volumes by 1.6% on average. Its competing phases and elements may have used any of our builds. Put on one zero, their energies agreed within 0.13 meV per atom in nine of ten, but about one magnetic run in fifty ended in another state."}, "notes": ["A learned potential took the relaxation's first steps, and DFT finished it. No distortion of lower symmetry was looked for, except any that an order of spins or orbitals brings, so the crystal may be unstable against one.", "The hull is built from a list of measured and predicted phases of these elements, in the same method. Most of those were relaxed by a learned potential and then loosely by DFT, which in a few left the potential's cell as it was.", "In our tests the cohesive energies of 22 transition metals missed by 0.4 eV per atom on average, and a compound carries its elements' errors in proportion.", "A label such as Se1 counts that element's sites, in the structure's order.", "Our list of phases has no other structure of this formula, so none was compared.", "r²SCAN puts Cu's and Ag's filled d levels too high, so such a compound's gap is typically 0.6 to 1.1 eV too narrow, and can close."], "values": {"formation_energy_eV_per_atom": -1.535, "energy_above_hull_meV_per_atom": 0, "cohesive_energy_eV_per_atom": 4.75, "band_gap_eV": 1.88, "gap_is_direct": false, "least_direct_gap_eV": 2.11, "density_g_per_cm3": 5.45, "volume_Å3_per_atom": 23.14, "magnetic_order": "none", "dimensions_of_bonding": 3, "is_polar": true, "nearest_neighbours_Å": {"Si–Se": 2.25, "Cu–Se": 2.34, "Y–Se": 2.87}, "neighbours": {"Y": "8 Se at 2.87 to 3.35 Å and 1 Cu at 3.23 Å", "Cu": "3 Se at 2.34 Å, 2 Cu at 3.02 Å and 3 Y at 3.23 Å [CuSe₃ trigonal plane]", "Si": "4 Se (1 at 2.25 and 3 at 2.28 Å) [SiSe₄ tetrahedron, angles 105 to 114°]", "Se1": "1 Si at 2.25 Å and 3 Y at 3.10 Å", "Se2": "1 Cu at 2.34 Å and 4 Y (3 at 2.87 to 2.93 and 1 at 3.35 Å)", "Se3": "1 Si at 2.28 Å and 3 Y (1 at 2.92, 1 at 3.01 and 1 at 3.18 Å)"}, "shortest_distances_of_other_pairs_Å": {"Y–Si": 3.74}, "lowest_mixture_of_other_formulas": [{"formula": "Y2Se3", "space_group": "Fddd", "share_of_atoms": 0.625, "formation_energy_eV_per_atom": -2.198, "structure_is_from": "the Materials Project"}, {"formula": "Cu3SiSe4", "space_group": "I-42m", "share_of_atoms": 0.191, "formation_energy_eV_per_atom": -0.36, "structure_is_from": "OQMD"}, {"formula": "SiSe2", "space_group": "P2_1/c", "share_of_atoms": 0.17, "formation_energy_eV_per_atom": -0.526, "structure_is_by_analogy": true}, {"formula": "Cu4Si", "space_group": "P2_13", "share_of_atoms": 0.015, "formation_energy_eV_per_atom": -0.081, "structure_is_from": "our own calculations"}], "energy_above_that_mixture_meV_per_atom": -2}, "measured": ["Measured: density 5.565 g/cm³ (hexagonal, calculated from X-ray cell)."], "structure": {"cell": {"a": 10.311, "c": 6.033}, "sites": [["Y", "6c", 0.1344, 0.3565, 0], ["Cu", "2a", 0, 0, 0.4474], ["Si", "2b", "1/3", "2/3", 0.5906], ["Se", "2b", "1/3", "2/3", 0.2169], ["Se", "6c", 0.1002, 0.26, 0.4642], ["Se", "6c", 0.1013, 0.5784, 0.7429]], "relaxed_in": "r²SCAN", "before_relaxation": {"source": "a calculated one from the Materials Project", "space_group": "P6_3", "cell": {"a": 10.365, "c": 6.033}, "sites": [["Y", "6c", 0.133, 0.3559, 0], ["Cu", "2a", 0, 0, 0.4514], ["Si", "2b", "1/3", "2/3", 0.5892], ["Se", "2b", "1/3", "2/3", 0.212], ["Se", "6c", 0.0993, 0.2614, 0.4704], ["Se", "6c", 0.1006, 0.579, 0.7438]]}}, "notes_on_the_results": {"notes": ["Through its 8 Se, Y shares faces with 2 Y, edges with 4 Y, 1 Cu and 1 Si, and corners with 6 Y, 2 Cu and 2 Si. Through its 3 Se, Cu shares edges with 3 Y, and corners with 6 Y. Through its 4 Se, Si shares edges with 3 Y, and corners with 6 Y.", "The formation energy is relative to hcp Y (ferromagnetic in r²SCAN, unlike the real metal; the moments lower that metal by about 40 meV per Y atom), fcc Cu, diamond Si and trigonal Se.", "The SiSe₂ in the mixture lies 9 meV per atom below a measured form, which is in space group Ibam (COD 2107125).", "The relaxed crystal is itself among the listed phases, one from the Materials Project, and the Materials Project or the COD lists a sample in its space group.", "No moments survive from a start with parallel spins.", "The band gap is indirect, from a point near k = (0, 0, 0.29) to K. The least direct gap lies at a point near k = (0.33, 0.25, 0). Here k is in the reciprocal axes of the conventional cell."]}, "run_times": {"relaxation_and_ground_state": ["The learned potential PET-MAD, first guess at the structure, which DFT may not use (24 atoms): 13 s on 4 vCPUs (AMD EPYC).", "r²SCAN single point (24 atoms, 36 k-points, spin-polarised): 31 s on 4 vCPUs (AMD EPYC).", "r²SCAN single point (24 atoms, 96 k-points): 15 s on 16 vCPUs (AMD EPYC).", "r²SCAN relaxation (24 atoms, 36 k-points, 6 steps): 26 s on 16 vCPUs (AMD EPYC).", "r²SCAN single point with band energies, 3 runs (24 atoms, 36 k-points): from 18 s (bands at 14 k-points) to 27 s (bands at 37 k-points) on 16 vCPUs (AMD EPYC), summing to 66 s.", "Together these used 31 vCPU-minutes."]}}